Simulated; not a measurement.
{"formula": "Fe4ZnAl5", "space_group": "Pmmm", "property": "relaxed structure and formation energy", "method": {"name": "r²SCAN", "program": "dft", "known_error": "On magnetic metals in our tests, it missed measured formation enthalpies by 0.08 eV per atom and volumes by 2% on average. Its competing phases and elements may have used any of our builds. Put on one zero, their energies agreed within 0.13 meV per atom in nine of ten, but about one magnetic run in fifty ended in another state."}, "notes": ["A learned potential took the relaxation's first steps, and DFT finished it. No distortion of lower symmetry was looked for, except any that an order of spins or orbitals brings, so the crystal may be unstable against one.", "The hull is built from a list of measured and predicted phases of these elements, in the same method. Most of those were relaxed by a learned potential and then loosely by DFT, which in a few left the potential's cell as it was.", "In our tests the cohesive energies of 22 transition metals missed by 0.4 eV per atom on average, and a compound carries its elements' errors in proportion.", "The states at the Fermi level are averaged over about 0.1 eV.", "A label such as Fe1 counts that element's sites, in the structure's order.", "The formation energy is relative to ferromagnetic bcc Fe, hcp Zn and fcc Al.", "Our list of phases has no other structure of this formula, so none was compared.", "r²SCAN puts the magnetic metals Cr, Fe and Co too low in energy beside many of their compounds, so one that has been made can seem unstable, most of all where that element is among its competing phases. In our tests, the formation energies of CoSb, Co₂P, Zr₂Co, HfCo₂, FeGe, FeSi and Cr₃Si lay about 0.1 to 0.2 eV per atom above measured ones, but those of Pt's alloys with Cr or Fe (CrPt₃, FePt, FePt₃ and Fe₃Pt) lay about as far below.", "r²SCAN can give a metal moments that are too large, or that the real one lacks, and can choose the wrong order."], "caution": "Some of these results are doubtful; see the notes after them.", "structure": {"cell": {"a": 2.79, "b": 3.366, "c": 13.772}, "sites": [["Fe", "2q", 0, 0, 0.2012], ["Fe", "2q", 0, 0, 0.401], ["Zn", "1a", 0, 0, 0], ["Al", "1h", 0.5, 0.5, 0.5], ["Al", "2t", 0.5, 0.5, 0.1092], ["Al", "2t", 0.5, 0.5, 0.3017]], "relaxed_in": "r²SCAN", "before_relaxation": {"source": "a calculated one from the Alexandria database", "space_group": "P4/mmm", "cell": {"a": 2.901, "c": 14.834}, "sites": [["Fe", "2g", 0, 0, 0.2107], ["Fe", "2g", 0, 0, 0.4052], ["Zn", "1a", 0, 0, 0], ["Al", "1d", 0.5, 0.5, 0.5], ["Al", "2h", 0.5, 0.5, 0.1234], ["Al", "2h", 0.5, 0.5, 0.3075]]}}, "values": {"formation_energy_eV_per_atom": -0.156, "energy_above_hull_meV_per_atom": 68, "cohesive_energy_eV_per_atom": 3.97, "band_gap_eV": 0.0, "states_at_fermi_level_per_eV_per_atom": 0.33, "unenhanced_sommerfeld_coefficient_mJ_per_K2_per_mol_of_atoms": 0.77, "density_g_per_cm3": 5.44, "volume_Å3_per_atom": 12.93, "magnetic_order": "antiferromagnetic", "kind_of_order_is_decided_in_this_method": true, "net_moment_μB_per_formula_unit": 0.0, "dimensions_of_bonding": 3, "is_polar": false, "nearest_neighbours_Å": {"Fe–Al": 2.53, "Zn–Al": 2.65}, "neighbours": {"Fe1": "8 Al (4 at 2.53 and 4 at 2.59 Å), 3 Fe (1 at 2.75 and 2 at 2.79 Å) and 1 Zn at 2.77 Å [cuboctahedron]", "Fe2": "8 Al at 2.58 Å and 4 Fe (1 at 2.73, 1 at 2.75 and 2 at 2.79 Å) [cuboctahedron]", "Zn": "8 Al at 2.65 Å, 2 Fe at 2.77 Å and 2 Zn at 2.79 Å [cuboctahedron]", "Al1": "8 Fe at 2.58 Å and 4 Al (2 at 2.73 and 2 at 2.79 Å) [cuboctahedron]", "Al2": "4 Fe at 2.53 Å, 4 Al (1 at 2.65, 2 at 2.79 and 1 at 3.01 Å) and 4 Zn at 2.65 Å", "Al3": "8 Fe (4 at 2.58 and 4 at 2.59 Å) and 4 Al (1 at 2.65, 1 at 2.73 and 2 at 2.79 Å) [cuboctahedron]"}, "lowest_mixture_of_other_formulas": [{"formula": "Fe3Al4", "space_group": "C2/m", "share_of_atoms": 0.84, "formation_energy_eV_per_atom": -0.251, "structure_is_by_analogy": true}, {"formula": "Zn", "share_of_atoms": 0.1}, {"formula": "Fe2Al", "space_group": "P-3m1", "share_of_atoms": 0.06, "formation_energy_eV_per_atom": -0.227, "structure_is_from": "Alexandria"}], "energy_above_that_mixture_meV_per_atom": 68}, "notes_on_the_results": {"notes": ["The crystal's relaxation began in space group P4/mmm with 10 atoms in the primitive cell, and didn't keep that symmetry.", "Against the structure on which the magnetic orders were first compared, the lowest one's relaxation strains the crystal by up to 10.3%."]}, "run_times": {"relaxation_and_ground_state": ["The learned potential PET-OMat, first guess at the structure, which DFT may not use (10 atoms): 9 s on 4 vCPUs (AMD EPYC).", "r²SCAN single point, 27 runs: from 9 s (10 atoms, 507 k-points, light settings) to 32 s (10 atoms, 392 k-points, spin-polarised, light settings) on 4 vCPUs (AMD EPYC), summing to 8.1 min.", "r²SCAN single point, 27 runs (spin-polarised): from 7 s (20 atoms, 196 k-points, light settings) to 26 s (20 atoms, 360 k-points) on 16 vCPUs (AMD EPYC), summing to 6.1 min.", "r²SCAN relaxation, 12 runs (spin-polarised): from 10 s (10 atoms, 288 k-points, 2 steps) to 55 s (20 atoms, 360 k-points, 5 steps) on 16 vCPUs (AMD EPYC), summing to 4.8 min.", "r²SCAN single point, 5 runs (20 atoms, spin-polarised, light settings): from 12 s (200 k-points) to 14 s (196 k-points) on 16 vCPUs (AMD EPYC), summing to 65 s.", "r²SCAN single point with band energies (20 atoms, 405 k-points, bands at 152 k-points, spin-polarised): 36 s on 16 vCPUs (AMD EPYC).", "Together these used 3.9 vCPU-hours."]}}